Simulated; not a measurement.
{"formula": "La3RuPd2", "space_group": "P4/mmm", "property": "Mössbauer parameters", "of": {"nucleus": "99Ru"}, "method": {"name": "r²SCAN", "program": "dft", "known_error": "In our tests its isomer shifts missed 11 measured ones by 0.06 mm/s on average, of a range of 1.9."}, "notes": ["The parameters are for atoms at rest. Velocities are for the γ ray of 89.4 keV. The coupling is eQVzz, for the excited level's tabulated quadrupole moment Q of +231 mb (Stone, IAEA, INDC(NDS)-0833, 2021).", "The isomer shift is against Ru metal, from the density at the nucleus by a straight line that is fitted to the measured shifts of 11 sites. Four of those are complex ions, which we calculated in salts of our own choice. We haven't compared this nucleus's calculated couplings with measured ones."], "caution": "Some of these results are doubtful; see the notes after them.", "values": {"sites": {"Ru": {"isomer_shift_mm_per_s": -0.01, "quadrupole_coupling_mm_per_s": 0.17, "Vzz_1e21_V_per_m2": 2.14, "asymmetry": 0, "Vzz_axis": "along c"}}}, "structure": {"cell": {"a": 3.585, "c": 11.148}, "sites": [["La", "1a", 0, 0, 0], ["La", "2g", 0, 0, 0.3426], ["Ru", "1d", 0.5, 0.5, 0.5], ["Pd", "2h", 0.5, 0.5, 0.1641]], "relaxed_in": "r²SCAN", "starting_structure": "a calculated one from the Alexandria database"}, "ground_state": {"method": "r²SCAN", "program": "dft", "energy_above_hull_meV_per_atom": 59, "magnetic_order": "none"}, "notes_on_the_results": {"notes": ["At Ru, a coarser mesh of k-points changes the quadrupole coupling by 0.01 mm/s.", "By Löwdin's projections, Ru's d orbitals hold 7.47 electrons, and dxy + dx²−y² − (dxz + dyz)/2 − dz² is −0.10, with z along the axis of Vzz. These counts move charge from anions to cations, so they compare only between sites with like neighbours, and to about 0.03 electron. A positive imbalance makes Vzz more positive, but uneven p orbitals, which aren't counted, often outweigh it."]}, "run_times": {"this_property": ["r²SCAN single point with electric field gradients (6 atoms, 2,890 k-points): 14 s on 16 vCPUs (AMD EPYC).", "r²SCAN single point with electric field gradients (6 atoms, 1,296 k-points): 25 s on 4 vCPUs (AMD EPYC).", "r²SCAN single point (6 atoms, 588 k-points): 19 s on 4 vCPUs (AMD EPYC).", "Together these used 6.7 vCPU-minutes."]}}